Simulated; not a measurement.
{"formula": "Fe2CoAuN", "space_group": "P4/mmm", "property": "Mössbauer parameters", "of": {"nucleus": "197Au"}, "method": {"name": "r²SCAN", "program": "dft", "known_error": "Those of linear gold(I) were 11 to 38% too small, and those of square-planar gold(III) up to 1.9 mm/s off, most of all where the measured one is near zero. These runs use the DFT code's usual PAW data, as the ground state did."}, "notes": ["The hyperfine field rests on the calculated magnetic order, leaves out its orbital and dipolar parts, which can be as large, and isn't given as a value. It has hardly been tested at this nucleus, and may be several times off.", "Spin–orbit coupling is left out, which can move the gradients at and beside Au. In our tests it moved some heavy elements' by next to nothing, and Bi's in Bi₂Se₃ by over half.", "The gradients are those of the magnetic state, whose order, uneven filling of the orbitals or slight distortion can give a site a gradient or an asymmetry that the structure's symmetry forbids.", "The line was fitted to shifts from −1.47 to +2.45 mm/s, so one outside that range may be further off.", "The remaining notes are on the crystal's structure and ground state.", "r²SCAN can give a metal moments that are too large, or that the real one lacks, and can choose the wrong order."], "values": {"sites": {"Au": {"isomer_shift_mm_per_s": null, "quadrupole_splitting_mm_per_s": -0.37, "Vzz_1e21_V_per_m2": -3.48, "asymmetry": 0, "Vzz_axis": "along c", "contact_hyperfine_field_T": null}}}, "structure": {"cell": {"a": 3.866, "c": 3.871}, "sites": [["Fe", "2e", 0, 0.5, 0.5], ["Co", "1a", 0, 0, 0], ["Au", "1c", 0.5, 0.5, 0], ["N", "1b", 0, 0, 0.5]], "relaxed_in": "r²SCAN", "starting_structure": "a calculated one from the Alexandria database"}, "ground_state": {"method": "r²SCAN", "program": "dft", "energy_above_hull_meV_per_atom": 89, "magnetic_order": "ferromagnetic"}, "notes_on_the_results": {"notes": ["The parameters are for atoms at rest. Velocities are for the γ ray of 77.3 keV. The splitting has the sign of eQVzz, for the ground level's tabulated quadrupole moment Q of +547 mb (Stone, IAEA, INDC(NDS)-0833, 2021).", "At Au the isomer shift comes out as +2.75 mm/s.", "At Au the calculation gives a contact hyperfine field of −225.7 T, counted as positive along the crystal's net spin moment.", "By Löwdin's projections in the DFT code, Au's d orbitals hold 9.68 electrons, and dxy + dx²−y² − (dxz + dyz)/2 − dz² is −0.01, with z along the axis of Vzz. These counts move charge from anions to cations, so they compare only between sites with like neighbours, and to about 0.03 electron. A positive imbalance makes Vzz more positive, but uneven p orbitals, which aren't counted, often outweigh it.", "The isomer shift is against a source in Pt, from the density at the nucleus by a straight line that is fitted to the measured shifts of 12 sites. It misses those by nearly a fifth of their range, so the shift isn't given as a value.", "The remaining notes are on the crystal's structure and ground state.", "The search of magnetic orders also led to another form, with space group Pmmm and 11.62 Å³ per atom, which is 3 meV per atom lower."]}, "run_times": {"this_property": ["r²SCAN single point with electric field gradients (5 atoms, 6,750 k-points, spin-polarised): 98 s on 4 vCPUs (Intel Xeon).", "r²SCAN single point with electric field gradients on a coarser k-mesh as a check (5 atoms, 3,168 k-points, spin-polarised): 65 s on 4 vCPUs (Intel Xeon).", "r²SCAN single point (5 atoms, 1,458 k-points, spin-polarised): 56 s on 4 vCPUs (AMD EPYC).", "Together these used 15 vCPU-minutes."]}}